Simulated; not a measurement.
{"formula": "InMo3Se3", "space_group": "P6_3/m", "property": "pair of antisites", "of": {"defect": "In and Mo on each other's sites", "charge": 0}, "method": {"name": "r²SCAN+rVV10 supercell, relaxed in a fixed cell", "program": "dft", "known_error": "It wasn't checked against measurement; in our tests larger cells changed it by up to 0.52 eV, and may change it by more where the two atoms aren't neighbours or leave their sites."}, "notes": ["Two nearby atoms of unlike elements, from among In and Mo, were exchanged in a supercell of 70 atoms that repeats every 10.0 Å, and all atoms were relaxed in the fixed cell."], "caution": "The crystal's structure or ground state is in some doubt; see the notes after the results.", "structure": {"cell": {"a": 8.889, "c": 4.487}, "sites": [["In", "2c", "1/3", "2/3", 0.25], ["Mo", "6h", 0.1516, -0.0339, 0.25], ["Se", "6h", -0.0701, 0.6292, 0.25]], "relaxed_in": "r²SCAN+rVV10", "starting_structure": "a calculated one from the Materials Project"}, "values": {"energy_to_exchange_two_nearby_atoms_eV": 6.15}, "ground_state": {"method": "r²SCAN+rVV10", "program": "dft", "energy_above_hull_meV_per_atom": 6, "magnetic_order": "none"}, "notes_on_the_results": {"notes": ["The pair is In–Mo (3.74 Å), whose exchange takes 6.15 eV.", "The mean distance to the atoms that were nearest to each site goes from 3.47 to 3.59 Å with Mo on In's site (1 In, 2 Mo and 9 Se, which end at 2.62 to 4.62 Å) and from 2.68 to 2.83 Å with In on Mo's site (6 Mo and 4 Se, which end at 2.71 to 2.94 Å). Those atoms are each site's nearest before the swap, and needn't be so afterwards. The distances that shorten by 0.4 Å or more, to under 3.6 Å, are 3 Mo–Se from 3.38 to 2.65 Å, 1 Mo–Mo from 3.74 to 3.18 Å and 1 Mo–Mo from 4.66 to 3.53 Å. One Mo atom moves by 1.2 Å.", "The exchanged atoms' moments: Mo +3.0 μB, against +0.0 on its own site. Each is counted in a sphere whose size follows the atom's shortest bond, so part of a change can come from that. It has a moment of 4.03 μB.", "A learned potential (PET-OMat) gave DFT its first guess. It also pushed the atoms around this pair to look for other minima, and the lowest that it reached in that way led DFT to a higher form. Also relaxed: the same pair from a pushed guess, 0.03 eV higher.", "The remaining notes are on the crystal's structure and ground state.", "The crystal's relaxation moved far from the starting structure.", "The ground state's bands, in r²SCAN+rVV10, touch or overlap only slightly, and that functional can close a real gap."]}, "run_times": {"this_property": ["The learned potential PET-OMat, relaxations of a supercell with an antisite pair (70 atoms, 1 defect position): 81 s on 16 vCPUs (Intel Xeon).", "r²SCAN+rVV10 relaxation in a fixed cell, 5 runs (70 atoms, 8 k-points): from 56 s (5 steps) to 4.2 min (spin-polarised, 9 steps) on 16 vCPUs (AMD EPYC), summing to 15 min.", "r²SCAN+rVV10 single point, 4 runs (70 atoms, spin-polarised): from 89 s (8 k-points) to 4.1 min (24 k-points) on 16 vCPUs (AMD EPYC), summing to 12 min.", "r²SCAN+rVV10 single point, 2 runs (14 atoms): 15 s (40 k-points) and 31 s (120 k-points) on 4 vCPUs (AMD EPYC).", "Together these used 7.4 vCPU-hours.", "Its runs, timed or not, include those on the perfect crystal."]}}